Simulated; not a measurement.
{"reaction": "[Ca(C₃H₃O₄)(H₂O)₆]⁺ + H₂O ⇌ [Ca(C₃H₂O₄)(H₂O)₇] + H⁺", "what": "Loss of a proton from Ca(II) with 1 × malonate, at a net charge of +1", "ligand": {"name": "malonate", "as_a_neutral_molecule": "C₃H₄O₄", "SMILES_without_its_movable_protons,_and_with_its_donors_numbered": "[O-:1]C(=[O:2])CC([O-:3])=[O:4]"}, "about": "An equilibrium in water at 25 °C and infinite dilution, of the sort that decides what wet etches, cleans and polishes dissolve and keep in solution. A complex here has one central atom, and is given in its lowest form found, with whatever number of bound waters that has. Ions and ligands are crossed to fill series, so many of these species would really precipitate, polymerise or react further, or form too slowly to be seen, and none of that is considered.", "series": ["Loss of a proton from M(II) with 1 × malonate, at a net charge of +1", "Loss of a proton from Ca(II) with 1 × L, at a net charge of +1", "Loss of a proton from Ca(II) with n × malonate, at a net charge of +3 − 2n", "Loss of a proton from Ca(II) with 1 × malonate, at a net charge of q"], "method": {"solvent": "There are two models of the water, both inside a continuum. The fuller one gives each solute 12 explicit outer waters, beyond any that are bound to its centre. The other has no outer waters. The continuum has no hydrogen bonds, and hydrates small or highly charged ions too weakly, so without outer waters a reaction that neutralises charge is often too favourable by many powers of ten.", "structures": "The learned potential OrbMol-v2, with a cheap continuum and corrections from DFT, searched the number of bound waters, the donors, the protons' places, the shape and the conformation. The lowest forms were then relaxed in B3LYP-D4 by PySCF, in C-PCM water with SMD's radii, with def2-SVP on H to F, def2-TZVP on heavier atoms (less the main groups' f functions), and diffuse functions on N, chalcogens and halogens. They were ranked by their free energy in ωB97M-V, the main method, less 8 kJ/mol for each bound water, which is our estimate of its gain from outer waters. The lowest was given outer waters, as were any close second and any likely form with one or two more bound waters, which may last only among outer ones. The lowest of those was then taken, by that method and the potential's vibrations, or by DFT's own where those were in doubt. It's used in every method. The model with no outer waters uses the form from which that cluster was begun, which needn't be its own lowest. Except under its clusters, a species is described below as it is with no outer waters.", "outer_waters": "The learned potential searched about 250 arrangements of the outer waters on that form, and B3LYP-D4 relaxed the whole of the likeliest cluster in which the solute keeps its protons and ligands. Its vibrations are from one-sided differences of DFT's forces, less the potential's estimate of their anharmonic error. A solute X has the chemical potential of X(H₂O)₁₂, less that of (H₂O)₁₂ at a twelfth of the liquid's concentration. One minimum so stands for the liquid's many arrangements. Bound waters may come off as it relaxes, which leaves more than 12 outer ones, and those further ones are subtracted at water's own chemical potential. The solute's conformation isn't searched again among the waters, so it may keep an inner hydrogen bond that they would really open. A free ligand, or an ion with only water's ligands, usually has the mean of two or three independent searches. Any CCSD(T) value with outer waters is ωB97M-V's, plus what CCSD(T) changes in the reaction without them, in which each proton is for this counted as H₃O⁺ less H₂O. There is none if a species has another form among the waters.", "free_energies": "All methods share the terms for nuclear motion: a rigid rotor with B3LYP-D4's unscaled harmonic vibrations, from differences of its forces, with Grimme's free-rotor entropy for modes under about 100 cm⁻¹. Small imaginary wavenumbers, which waters' nearly free turns often give, count as real. The terms include the spin's multiplicity and the symmetry number, which for a complex and its clusters is that of its donors on the nearest ideal polyhedron, halved if it's chiral and its ligand isn't. A linear complex has the whole molecule's, if that is larger. Other forms, conformers and orbital degeneracy aren't counted. Solutes are at 1 mol/L, and water is the pure liquid.", "energies": "Final energies are single points by PySCF, in the def2-TZVPD basis with density fitting, in SMD's continuum of water at 25 °C, with SMD18's radii for Br and I and at least 2 Å for each metal. Elements past Kr have def2's scalar-relativistic core potentials, and there is no other relativity, no spin–orbit coupling and no counterpoise correction. The second continuum is C-PCM, with 1.2 times the van der Waals radii (1.32 Å for H, and at least 2.4 Å for metals) and no surface tensions. The values in a vacuum are on the same structures. There most ions with two or more negative charges don't bind their last electrons, which only the basis holds in.", "water": "With outer waters, a water molecule's chemical potential is the step from (H₂O)₁₂ to (H₂O)₁₃, by the means of about 16 searches of each. Without them, it's that of one molecule in the continuum, at 55.34 mol/L.", "protons": "With outer waters, the proton's chemical potential is calculated, as the step from (H₂O)₁₂ to H⁺(H₂O)₁₂. Without them it isn't calculated: its hydration free energy is −1112.5 kJ/mol, which Tissandier and colleagues derived from measurements (as given by Kelly, Cramer and Truhlar, J. Phys. Chem. B 111, 408).", "properties": "Charges, spins and Wiberg's bond orders are of ωB97M-V's orbitals in SMD, in intrinsic atomic orbitals that are built on the free atoms' Hartree–Fock orbitals. The frontier levels are that calculation's too, where the lowest empty one is often a diffuse state, and the dipole is about the centre of mass.", "tests": "Of 464 species that were searched again with twice the starts, 13 came out over 14 kJ/mol lower with outer waters, which is 2.5 powers of ten in a constant, and 13 as much higher. The largest fall was 25 kJ/mol. Of 925 searches of outer waters on ions that had several, 1 ended over 25 kJ/mol above their middle one, or the lower of two. Such a stray is left out, but wouldn't be noticed in a complex with a ligand, which nearly always has only one. In 189 reactions with no outer waters, ωB97M-V/def2-QZVPPD was 2.9 kJ/mol from the main method on average (4.2% of their free energies' mean size). In 189 reactions with no outer waters, ωB97M-V by Psi4 was 0.9 kJ/mol from the main method on average (1.3% of their free energies' mean size).", "runs": "The runs below include those on rival forms, whose warnings needn't apply to the forms that are used."}, "results": [{"model": "with 12 outer waters", "equation": "[Ca(C₃H₃O₄)(H₂O)₆]⁺ + H₂O ⇌ [Ca(C₃H₂O₄)(H₂O)₇] + H⁺", "known_error": "Against 183 pKa values of complexes and oxoacids that were measured, or follow from measured constants, ωB97M-V's values with 12 outer waters were 1.6 powers of ten off on average (26% of their mean size), with a mean error of −0.3. The other methods' average misses were: PBE0-D3(BJ) 2.2, r²SCAN-D4 2.6, CCSD(T) 2.1 (on 81). Between like-charged cases that differ only in the ion or the ligand, the 1548 changes were off by 55% of their measured mean size, and 90% of the 1221 of a power of ten or more had the right sign. Within one oxidation state, the 563 changes were off by 80% of their measured mean size, and 85% of the 362 of a power of ten or more had the right sign. The check of ωB97M-V, whose marks were 2 powers of ten, 50% and 85%, was missed. For the 50 with this case's charges, the mean error was −0.1, with a standard deviation of 2.5. For the 6 with this ion, the mean error was −1.4, with a standard deviation of 2.6. Too few have this ligand to give an error for those.", "scatter": "Independent searches of one solute's outer waters scatter by about 6 kJ/mol, which here is a standard deviation of about 1.4 in the value.", "pKa": {"ωB97M-V": 3.5, "PBE0-D3(BJ)": 2.9, "r²SCAN-D4": 2.9}, "agreement": "The 3 methods agree in sign, and span 0.6, or 17% of ωB97M-V's value. They share the structures and the model of the water, whose errors aren't in that spread."}, {"model": "with no outer waters", "equation": "[Ca(C₃H₃O₄)(H₂O)₆]⁺ + H₂O ⇌ [Ca(C₃H₂O₄)(H₂O)₇] + H⁺", "known_error": "Against 184 pKa values of complexes and oxoacids that were measured, or follow from measured constants, ωB97M-V's values with no outer waters were 3.7 powers of ten off on average (61% of their mean size), with a mean error of −1.6. The other methods' average misses were: PBE0-D3(BJ) 3.7, r²SCAN-D4 3.6, LC-ωPBE-D3(BJ) 3.8, CCSD(T) 4.3 (on 98). Between like-charged cases that differ only in the ion or the ligand, the 1583 changes were off by 91% of their measured mean size, and 87% of the 1256 of a power of ten or more had the right sign. Within one oxidation state, the 564 changes were off by 118% of their measured mean size, and 85% of the 363 of a power of ten or more had the right sign. The check of ωB97M-V, whose marks were 2 powers of ten, 50% and 85%, was missed. For the 50 with this case's charges, the mean error was −2.6, with a standard deviation of 3.1. For the 6 with this ion, the mean error was −0.5, with a standard deviation of 2.7. Too few have this ligand to give an error for those.", "pKa": {"ωB97M-V": 6.1, "PBE0-D3(BJ)": 8.9, "r²SCAN-D4": 7.3, "LC-ωPBE-D3(BJ)": 10.0}, "agreement": "The 4 methods agree in sign, and span 3.9, or 64% of ωB97M-V's value. They share the structures and the model of the water, whose errors aren't in that spread.", "in_another_continuum": {"ωB97M-V in C-PCM": 6.8}}], "free_energy's_parts_kJ_per_mol": {"ωB97M-V energy in a vacuum": 987.9, "ωB97M-V SMD solvation": 164.0, "the protons' cited hydration": -1112.5, "B3LYP-D4 nuclear motion, with spin and symmetry": -4.6, "total with no outer waters": 34.8, "ωB97M-V change to the model with outer waters": -15.0, "total with 12 outer waters": 19.7}, "species": [{"species": "[Ca(C₃H₃O₄)(H₂O)₆]⁺", "spin": "singlet", "coordination_number": 8, "shape": "dodecahedral", "bonds_to_the_centre": [{"donor": "carboxyl O of C₃H₃O₄", "B3LYP-D4_lengths_Å": [2.47, 2.546], "ωB97M-V_bond_orders": [0.06, 0.05]}, {"donor": "H₂O", "B3LYP-D4_lengths_Å": [2.414, 2.449, 2.45, 2.471, 2.473, 2.492], "ωB97M-V_bond_orders": [0.06, 0.06, 0.06, 0.05, 0.05, 0.05]}], "ωB97M-V_charges_e": {"Ca": 1.75, "C₃H₃O₄": -0.93, "H₂O, on average": 0.03}, "the_ligands'_movable_protons_are_on": {"carboxyl O": 1}, "most_positive_proton": {"on": "O", "ωB97M-V_charge_e": 0.428, "B3LYP-D4_bond_length_Å": 0.969}, "ωB97M-V_levels_eV": {"highest filled": -10.328, "lowest empty": 0.374}, "ωB97M-V_dipole_D": 24.95, "ωB97M-V_SMD_solvation_energy_kJ_per_mol": -408.6, "B3LYP-D4_zero_point_energy_kJ_per_mol": 540.6, "symmetry_number": 1, "searched": {"relaxations by the learned potential": 220, "constitutions ranked by DFT": 32, "forms that DFT began to relax": 9}, "other_forms": [{"form": "[Ca(C₃H₃O₄)(H₂O)₅]⁺", "spin": "singlet", "shape": "pentagonal bipyramidal", "donors": {"carboxyl O of C₃H₃O₄": 2, "H₂O": 5}, "the_ligands'_movable_protons_are_on": {"carboxyl O": 1}, "free_energy_above_it_with_no_outer_waters_kJ_per_mol": {"ωB97M-V": 7.2, "PBE0-D3(BJ)": 9.3, "r²SCAN-D4": 13.4, "LC-ωPBE-D3(BJ)": 6.6}}, {"form": "[Ca(C₃H₃O₄)(H₂O)₇]⁺", "spin": "singlet", "shape": "dodecahedral", "donors": {"carboxyl O of C₃H₃O₄": 1, "H₂O": 7}, "the_ligands'_movable_protons_are_on": {"carboxyl O": 1}, "free_energy_above_it_with_no_outer_waters_kJ_per_mol": {"ωB97M-V": 28.7, "PBE0-D3(BJ)": 30.0, "r²SCAN-D4": 28.4, "LC-ωPBE-D3(BJ)": 34.6}}], "B3LYP-D4_harmonic_wavenumbers_cm⁻¹": "48i 20 27 36 44 50 52 58 69 72 91 98 100 102 108 110 120 127 131 141 145 155 170 181 186 189 193 204 237 250 253 272 282 287 289 316 359 384 394 398 406 420 430 446 474 668 673 762 911 958 964 996 1210 1280 1304 1341 1456 1481 1564 1575 1577 1578 1581 1583 1603 1747 2769 3068 3117 3766 3767 3768 3770 3771 3772 3843 3844 3846 3849 3851 3851", "B3LYP-D4_atoms_Å": "Ca 0.000 0.000 0.000; O -2.091 1.393 0.411; C -1.552 2.408 -0.141; O -0.378 2.370 -0.584; C -2.351 3.696 -0.279; C -3.743 3.747 0.328; O -4.411 4.772 0.303; O -4.211 2.642 0.878; H -2.451 3.922 -1.354; H -1.763 4.526 0.142; O -1.548 -0.696 -1.767; O 1.268 -2.040 0.243; O 1.217 -0.103 -2.148; O -1.480 -1.580 1.196; O 2.290 0.941 0.287; O 0.208 0.626 2.358; H -3.482 1.930 0.798; H -1.260 -1.207 -2.539; H -2.422 -1.048 -1.540; H 2.150 -2.194 -0.129; H 1.189 -2.654 0.989; H 2.045 0.400 -2.109; H 0.809 0.140 -2.993; H -1.656 -2.448 0.801; H -2.353 -1.239 1.445; H 2.369 1.894 0.453; H 2.912 0.529 0.906; H -0.381 0.259 3.036; H 1.075 0.701 2.785", "its_clusters_with_outer_waters": [{"hydrogen_bonds_given_to_the_outer_waters": 11, "hydrogen_bonds_taken_from_them": 6, "ωB97M-V_charge_on_them_e": 0.3, "B3LYP-D4_bonds_to_the_centre_Å": {"carboxyl O of C₃H₃O₄": [2.484, 2.597], "H₂O": [2.408, 2.475, 2.488, 2.504, 2.528, 2.551]}, "ωB97M-V_chemical_potential_less_that_with_no_outer_waters_kJ_per_mol": 7.3}], "the_first_cluster's_B3LYP-D4_atoms_Å": "Ca 0.000 0.000 0.000; O -2.127 1.271 0.169; C -1.586 2.416 0.299; O -0.349 2.568 0.162; C -2.457 3.621 0.612; C -3.900 3.369 1.020; O -4.600 4.265 1.470; O -4.380 2.152 0.845; H -2.487 4.249 -0.296; H -1.973 4.234 1.385; O -1.719 -1.305 -1.316; O 1.449 -1.982 -0.314; O 0.436 0.649 -2.278; O -0.868 -1.848 1.529; O 2.307 0.925 0.120; O 0.194 0.599 2.423; H -3.613 1.561 0.526; H -1.456 -2.252 -1.260; H -2.604 -1.259 -0.870; H 2.271 -1.968 -0.863; H 1.734 -2.282 0.577; H 1.359 0.700 -2.596; H -0.116 0.296 -3.011; H -1.092 -2.639 1.009; H -1.706 -1.580 1.982; H 2.312 1.863 0.410; H 2.822 0.436 0.813; H 0.185 -0.204 2.965; H 0.984 1.105 2.751; O 2.442 1.873 3.288; H 2.431 2.564 2.592; H 3.031 1.173 2.940; O -0.602 -3.750 -0.747; H -0.475 -4.518 -1.322; H 0.265 -3.281 -0.709; O 1.973 3.531 1.093; H 2.315 4.335 0.676; H 1.041 3.426 0.787; O 3.584 -0.452 2.092; H 2.933 -1.160 2.290; H 4.307 -0.900 1.588; O 5.407 -1.762 0.513; H 6.221 -1.277 0.307; H 4.912 -1.809 -0.340; O -3.187 -0.880 2.597; H -3.630 -1.336 3.327; H -2.933 0.015 2.944; O 3.234 0.690 -2.390; H 3.019 0.874 -1.437; H 3.863 1.372 -2.666; O -4.117 -1.155 -0.002; H -4.633 -1.974 -0.043; H -3.867 -1.056 0.947; O 1.667 -2.484 2.427; H 0.695 -2.357 2.338; H 1.794 -3.355 2.832; O 3.795 -1.862 -1.726; H 3.710 -0.960 -2.127; H 3.959 -2.474 -2.460; O -1.524 -0.440 -3.884; H -1.718 -0.846 -3.002; H -1.299 -1.184 -4.463; O -2.225 1.541 3.383; H -1.315 1.325 3.069; H -2.140 1.651 4.342"}, {"species": "[Ca(C₃H₂O₄)(H₂O)₇]", "spin": "singlet", "coordination_number": 8, "shape": "square antiprismatic", "bonds_to_the_centre": [{"donor": "carboxyl O of C₃H₂O₄", "B3LYP-D4_lengths_Å": [2.377], "ωB97M-V_bond_orders": [0.07]}, {"donor": "H₂O", "B3LYP-D4_lengths_Å": [2.479, 2.48, 2.488, 2.492, 2.508, 2.519, 2.522], "ωB97M-V_bond_orders": [0.06, 0.05, 0.05, 0.05, 0.06, 0.05, 0.05]}], "ωB97M-V_charges_e": {"Ca": 1.75, "C₃H₂O₄": -1.73, "H₂O, on average": -0.0}, "most_positive_proton": {"on": "O", "ωB97M-V_charge_e": 0.422, "B3LYP-D4_bond_length_Å": 0.97}, "ωB97M-V_levels_eV": {"highest filled": -9.708, "lowest empty": 0.494}, "ωB97M-V_dipole_D": 22.48, "ωB97M-V_SMD_solvation_energy_kJ_per_mol": -275.4, "B3LYP-D4_zero_point_energy_kJ_per_mol": 580.2, "symmetry_number": 1, "searched": {"relaxations by the learned potential": 660, "constitutions ranked by DFT": 84, "forms that DFT began to relax": 13}, "other_forms": [{"form": "[Ca(C₃H₂O₄)(H₂O)₅]", "spin": "singlet", "shape": "pentagonal bipyramidal", "donors": {"carboxyl O of C₃H₂O₄": 2, "H₂O": 5}, "free_energy_above_it_with_no_outer_waters_kJ_per_mol": {"ωB97M-V": -8.6, "PBE0-D3(BJ)": -8.3, "r²SCAN-D4": -3.0, "LC-ωPBE-D3(BJ)": -15.6}}, {"form": "[Ca(C₃H₂O₄)(H₂O)₆]", "spin": "singlet", "shape": "capped trigonal prismatic", "donors": {"carboxyl O of C₃H₂O₄": 1, "H₂O": 6}, "free_energy_above_it_with_no_outer_waters_kJ_per_mol": {"ωB97M-V": 0.4, "PBE0-D3(BJ)": -4.2, "r²SCAN-D4": 0.3, "LC-ωPBE-D3(BJ)": -5.7}}], "B3LYP-D4_harmonic_wavenumbers_cm⁻¹": "58i 10 34 40 55 57 64 77 79 98 103 105 112 119 121 129 132 137 144 159 166 180 184 187 204 212 221 227 243 243 248 256 266 272 274 291 294 318 364 384 399 406 418 460 466 472 478 597 652 685 705 736 810 846 938 972 985 1138 1258 1364 1422 1460 1547 1557 1566 1575 1576 1583 1594 1594 1617 3081 3153 3291 3409 3439 3754 3765 3769 3771 3817 3818 3820 3836 3844 3845 3847", "B3LYP-D4_atoms_Å": "Ca 0.000 0.000 0.000; O 0.336 -1.512 1.804; C 0.613 -1.266 3.018; O 1.661 -0.678 3.393; C -0.438 -1.675 4.054; C -1.746 -0.971 3.673; O -2.626 -1.626 3.049; O -1.829 0.264 3.939; H -0.568 -2.766 4.010; H -0.115 -1.375 5.058; O 0.251 2.339 -0.810; O 1.802 -0.144 -1.715; O -0.735 1.568 1.774; O -0.048 -2.379 -0.828; O -2.368 -0.704 0.435; O -1.228 0.151 -2.149; O 2.201 0.622 1.063; H 0.569 3.003 -0.179; H 0.794 2.470 -1.603; H 2.671 -0.053 -1.294; H 1.867 -0.946 -2.256; H -1.162 1.177 2.574; H -1.317 2.294 1.504; H -0.088 -2.884 0.000; H -0.814 -2.679 -1.341; H -3.054 -0.039 0.275; H -2.546 -1.035 1.346; H -2.118 -0.232 -2.184; H -1.305 1.006 -2.601; H 2.378 1.559 1.230; H 2.154 0.196 1.958", "forms_compared_with_outer_waters": {"about": "Each is from its own search, and as DFT left it. Their free energies are by ωB97M-V and the learned potential's vibrations, and are unsure by about 10 kJ/mol. ", "forms": [{"form": "[Ca(C₃H₂O₄)(H₂O)₇]", "spin": "singlet", "shape": "square antiprismatic", "donors": {"carboxyl O of C₃H₂O₄": 1, "H₂O": 7}, "free_energy_kJ_per_mol": 0}, {"form": "[Ca(C₃H₂O₄)(H₂O)₅]", "spin": "singlet", "shape": "capped trigonal prismatic", "donors": {"carboxyl O of C₃H₂O₄": 2, "H₂O": 5}, "free_energy_kJ_per_mol": 5}]}, "its_clusters_with_outer_waters": [{"hydrogen_bonds_given_to_the_outer_waters": 9, "hydrogen_bonds_taken_from_them": 9, "ωB97M-V_charge_on_them_e": -0.12, "B3LYP-D4_bonds_to_the_centre_Å": {"carboxyl O of C₃H₂O₄": [2.404], "H₂O": [2.427, 2.463, 2.485, 2.529, 2.579, 2.579, 2.593]}, "ωB97M-V_chemical_potential_less_that_with_no_outer_waters_kJ_per_mol": -5.8}], "the_first_cluster's_B3LYP-D4_atoms_Å": "Ca 0.000 0.000 0.000; O -0.032 -1.263 2.045; C 0.000 -0.861 3.249; O 0.934 -0.160 3.719; C -1.188 -1.238 4.129; C -2.471 -0.730 3.470; O -3.299 -1.574 3.021; O -2.616 0.522 3.376; H -1.220 -2.332 4.222; H -1.083 -0.788 5.124; O 0.967 2.045 -0.973; O 1.915 -0.861 -1.409; O -0.906 1.738 1.432; O -0.231 -2.437 -0.857; O -2.497 -0.617 0.186; O -1.013 0.290 -2.250; O 2.059 0.644 1.413; H 0.780 2.978 -0.708; H 1.105 2.054 -1.934; H 2.776 -0.927 -0.928; H 1.549 -1.764 -1.458; H -1.486 1.405 2.147; H -1.409 2.468 0.995; H -0.367 -3.084 -0.125; H -1.024 -2.510 -1.422; H -3.110 0.118 0.422; H -2.628 -1.251 0.912; H -1.556 -0.476 -2.532; H -0.301 0.411 -2.921; H 2.224 1.599 1.413; H 1.778 0.411 2.338; O -2.664 -1.914 -2.198; H -2.881 -1.492 -1.333; H -3.496 -2.234 -2.575; O -2.201 3.746 0.093; H -3.055 3.936 0.547; H -2.442 3.280 -0.748; O 0.954 0.756 6.303; H 1.863 1.059 6.446; H 0.945 0.420 5.373; O 1.346 0.693 -3.580; H 1.730 0.060 -2.928; H 1.608 0.372 -4.455; O 4.051 -0.831 0.281; H 4.803 -0.270 0.039; H 3.448 -0.248 0.805; O 0.371 4.578 -0.108; H 0.470 5.273 -0.775; H -0.603 4.439 -0.019; O -2.956 -4.219 2.603; H -3.684 -4.446 2.006; H -3.079 -3.254 2.802; O -4.624 3.901 1.406; H -4.640 2.910 1.390; H -5.362 4.178 0.842; O -4.284 1.207 1.340; H -3.727 1.026 2.143; H -5.010 0.552 1.434; O -0.451 -3.892 1.459; H -1.354 -4.109 1.789; H -0.297 -2.980 1.799; O -5.783 -1.033 2.038; H -4.890 -1.256 2.405; H -5.936 -1.683 1.336; O -2.754 2.404 -2.212; H -3.638 2.007 -2.184; H -2.131 1.636 -2.238"}], "run_times": ["a search by a learned potential (OrbMol-v2, with a cheap continuum), with single points and forces by B3LYP-D4 in C-PCM water in PySCF, 3 runs (31 to 35 atoms): 763 to 946 s each on 16 vCPUs (AMD EPYC, Intel Xeon).", "relaxation of the likeliest forms by B3LYP-D4 in C-PCM water, in PySCF, 3 runs (28 to 32 atoms): 627 to 1,908 s each on 16 vCPUs (AMD EPYC).", "a search by a learned potential (OrbMol-v2, with a cheap continuum), with single points by B3LYP-D4 in C-PCM water in PySCF (3 atoms): 18 s on 8 vCPUs (AMD EPYC).", "relaxation of the likeliest forms by B3LYP-D4 in C-PCM water, in PySCF (3 atoms): 17 s on 4 vCPUs (AMD EPYC).", "vibrations by B3LYP-D4 in C-PCM water, in PySCF (3 atoms): 5 s on 4 vCPUs (AMD EPYC).", "def2-TZVPD single points in PySCF, in four functionals in SMD water, and in ωB97M-V also in C-PCM and a vacuum, 5 runs (3 to 26 atoms): 11 to 1,886 s each on 4 vCPUs (AMD EPYC, Intel Xeon).", "def2-TZVPD single points in PySCF, in four functionals in SMD water, and in ωB97M-V also in C-PCM and a vacuum, 7 runs (28 to 32 atoms): 550 to 1,044 s each on 8 vCPUs (AMD EPYC, Intel Xeon).", "vibrations by B3LYP-D4 in C-PCM water, in PySCF, 5 runs (25 to 31 atoms): 912 to 1,434 s each on 16 vCPUs (AMD EPYC, Intel Xeon).", "vibrations by B3LYP-D4 in C-PCM water, in PySCF (32 atoms): 802 s on 32 vCPUs (AMD EPYC).", "a search of outer waters by a learned potential (OrbMol-v2, with a cheap continuum), 3 runs (61 to 67 atoms): 1,016 to 1,739 s each on 32 vCPUs (AMD EPYC).", "relaxation with outer waters by B3LYP-D4 in C-PCM water, in PySCF, 3 runs (61 to 67 atoms): 803 to 1,092 s each on 32 vCPUs (AMD EPYC, Intel Xeon).", "vibrations with outer waters by B3LYP-D4 in C-PCM water, in PySCF, 8 runs (65 to 67 atoms): 2,703 to 3,778 s each on 32 vCPUs (AMD EPYC, Intel Xeon).", "def2-TZVPD single points in PySCF, in three functionals in SMD water, 3 runs (61 to 67 atoms): 1,090 to 2,030 s each on 32 vCPUs (AMD EPYC, Intel Xeon).", "a search by a learned potential (OrbMol-v2, with a cheap continuum), with single points by B3LYP-D4 in C-PCM water in PySCF (31 atoms): 640 s on 16 vCPUs (AMD EPYC).", "relaxation of the likeliest forms by B3LYP-D4 in C-PCM water, in PySCF (25 atoms): 242 s on 8 vCPUs (AMD EPYC)."]}